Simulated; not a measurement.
{"formula": "LaRh2Si2", "space_group": "P4/nmm", "property": "relaxed structure and formation energy", "method": {"name": "r²SCAN", "program": "dft", "known_error": "On alloys and other crystals with few anions or none in our tests, it missed measured formation enthalpies by 0.05 eV per atom and volumes by 1.5% on average. Its competing phases and elements may have used any of our builds. Put on one zero, their energies agreed within 0.13 meV per atom in nine of ten, but about one magnetic run in fifty ended in another state."}, "notes": ["A learned potential took the relaxation's first steps, and DFT finished it. No distortion of lower symmetry was looked for, except any that an order of spins or orbitals brings, so the crystal may be unstable against one.", "The hull is built from a list of measured and predicted phases of these elements, in the same method. Most of those were relaxed by a learned potential and then loosely by DFT, which in a few left the potential's cell as it was.", "In our tests the cohesive energies of 22 transition metals missed by 0.4 eV per atom on average, and a compound carries its elements' errors in proportion.", "The states at the Fermi level are averaged over about 0.1 eV.", "A label such as Rh1 counts that element's sites, in the structure's order.", "The formation energy is relative to double hcp La, fcc Rh and diamond Si."], "structure": {"origin_choice": 2, "cell": {"a": 4.205, "c": 9.926}, "sites": [["La", "2c", 0.25, 0.25, 0.2566], ["Rh", "2a", 0.75, 0.25, 0], ["Rh", "2c", 0.25, 0.25, 0.6254], ["Si", "2b", 0.75, 0.25, 0.5], ["Si", "2c", 0.25, 0.25, 0.8749]], "relaxed_in": "r²SCAN", "before_relaxation": {"source": "a calculated one from the Alexandria database", "space_group": "P4/nmm", "origin_choice": 2, "cell": {"a": 4.223, "c": 9.951}, "sites": [["La", "2c", 0.25, 0.25, 0.2571], ["Rh", "2a", 0.75, 0.25, 0], ["Rh", "2c", 0.25, 0.25, 0.6253], ["Si", "2b", 0.75, 0.25, 0.5], ["Si", "2c", 0.25, 0.25, 0.8738]]}}, "values": {"formation_energy_eV_per_atom": -1.083, "energy_above_hull_meV_per_atom": 46, "cohesive_energy_eV_per_atom": 5.91, "band_gap_eV": 0.0, "states_at_fermi_level_per_eV_per_atom": 0.6, "unenhanced_sommerfeld_coefficient_mJ_per_K2_per_mol_of_atoms": 1.42, "density_g_per_cm3": 7.59, "volume_Å3_per_atom": 17.55, "magnetic_order": "none", "dimensions_of_bonding": 3, "is_polar": false, "nearest_neighbours_Å": {"Rh–Si": 2.44, "La–Rh": 3.2}, "neighbours": {"La": "8 Rh (4 at 3.20 and 4 at 3.30 Å) and 8 Si (4 at 3.20 and 4 at 3.25 Å) [1 more Si at 3.79 Å]", "Rh1": "4 Si at 2.44 Å, 4 Rh at 2.97 Å and 4 La at 3.30 Å", "Rh2": "5 Si (4 at 2.44 and 1 at 2.48 Å) and 4 La at 3.20 Å", "Si1": "4 Rh at 2.44 Å, 4 Si at 2.97 Å and 4 La at 3.20 Å", "Si2": "5 Rh (4 at 2.44 and 1 at 2.48 Å) and 4 La at 3.25 Å [1 more La at 3.79 Å]"}, "lowest_mixture_of_other_formulas": [{"formula": "LaRh3Si2", "space_group": "Imma", "share_of_atoms": 0.6, "formation_energy_eV_per_atom": -1.118, "structure_is_from": "the Materials Project"}, {"formula": "La2Rh3Si5", "space_group": "Ibam", "share_of_atoms": 0.25, "formation_energy_eV_per_atom": -0.997, "structure_is_from": "the Materials Project"}, {"formula": "La2RhSi3", "space_group": "P6/mmm", "share_of_atoms": 0.15, "formation_energy_eV_per_atom": -0.989, "structure_is_from": "the Materials Project"}], "energy_above_that_mixture_meV_per_atom": -15}, "notes_on_the_results": {"notes": ["The crystal lies 46 meV per atom above another structure of this formula, one from the Materials Project in space group I4/mmm. That structure has a formation energy of −1.129 eV per atom and 17.6 Å³ per atom, and is listed with 5 atoms in its primitive cell. On its own mesh of k-points, that structure's gap is zero in r²SCAN. The Materials Project or the COD lists a sample in that space group.", "No lower state came from starting with parallel or opposed spins."]}, "run_times": {"relaxation_and_ground_state": ["The learned potential PET-MAD, first guess at the structure, which DFT may not use (10 atoms): 13 s on 4 vCPUs (Intel Xeon).", "r²SCAN single point, 11 runs: from 7 s (10 atoms, 196 k-points, light settings) to 35 s (20 atoms, 98 k-points, spin-polarised, light settings) on 4 vCPUs, summing to 2.4 min.", "r²SCAN single point, 2 runs (20 atoms, spin-polarised, light settings): 11 s (128 k-points) and 14 s (108 k-points) on 16 vCPUs (AMD EPYC).", "r²SCAN relaxation, 2 runs (10 atoms, 5 steps): 9 s (256 k-points) and 10 s (486 k-points) on 16 vCPUs.", "r²SCAN single point with band energies (10 atoms, 256 k-points, bands at 126 k-points): 7 s on 16 vCPUs (AMD EPYC).", "Together these used 24 vCPU-minutes."]}}